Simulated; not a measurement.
{"formula": "In2Te3", "space_group": "R-3m", "property": "one free layer's structure and bands, and the energy to peel it off the crystal", "method": {"name": "r²SCAN+rVV10", "program": "dft", "known_error": "In our tests its exfoliation energies lay within the wide scatter of measurements for three crystals and 35% under the one measurement for a fourth, and of gapless layers only graphene has been compared, whose work function it put 0.3 eV too low."}, "notes": ["The layer's values leave out spin–orbit coupling.", "The shortest contact between the crystal's layers is Te–Te.", "The layer was relaxed with about 14 Å of vacuum between its images, keeping its symmetry, and wasn't tested for distortions or unstable vibrations. Its cell is converged to about 0.3% by its stress, with any steps made between relaxations in fixed cells.", "The space group and the ground state are the bulk crystal's, as are the sizes of the errors in the later notes, though their warnings about the method hold for the layer too.", "The remaining notes are on the crystal's structure and ground state.", "A real form can lie above another if it is made at high pressure or temperature. DFT can also misrank two forms, as r²SCAN puts rutile above anatase, and hcp Co above bcc."], "caution": "The crystal's structure or ground state is in some doubt; see the notes after the results.", "values": {"exfoliation_energy_meV_per_Å2": 21.1, "exfoliation_energy_meV_per_atom": 67, "layer_band_gap_eV": 0.0, "layer_states_at_fermi_level_per_eV_per_atom": 0.31, "layer_work_function_eV": 5.63, "layer_magnetic_order": "none", "layer_thickness_between_outermost_nuclei_Å": 6.99, "layer_strain_when_freed_percent": -1.1, "layer_spacing_in_the_crystal_Å": 9.82, "shortest_contact_between_layers_Å": 3.82}, "structure": {"free_layer": {"layer_group_in_its_standard_setting": "p-3m1", "cell": {"a": 4.22, "b": 4.22, "gamma": 120.0}, "columns": ["element", "x", "y", "height_Å"], "atoms": [["In", 0.6667, 0.3333, -1.995], ["In", 0.3333, 0.6667, 1.995], ["Te", 0.3333, 0.6667, -3.496], ["Te", 0.0, 0.0, 0.0], ["Te", 0.6667, 0.3333, 3.496]], "relaxed_in": "r²SCAN+rVV10"}, "bulk_crystal": {"cell": {"a": 4.265, "c": 29.46}, "sites": [["In", "6c", 0, 0, 0.3998], ["Te", "3a", 0, 0, 0], ["Te", "6c", 0, 0, 0.2163]], "relaxed_in": "r²SCAN+rVV10", "starting_structure": "a calculated one from the Materials Project"}}, "ground_state": {"method": "r²SCAN+rVV10", "program": "dft", "energy_above_hull_meV_per_atom": 43, "magnetic_order": "none"}, "notes_on_the_results": {"notes": ["The remaining notes are on the crystal's structure and ground state.", "Another structure of this formula, one from OQMD in space group Cc, lies 43 meV per atom below the crystal."]}, "run_times": {"this_property": ["r²SCAN+rVV10 single point, 6 runs (5 atoms): from 10 s to 44 s (both of those: 1,183 k-points) on 4 vCPUs, summing to 2.1 min.", "r²SCAN+rVV10 single point (5 atoms, 1,183 k-points): 21 s on 16 vCPUs (Intel Xeon).", "r²SCAN+rVV10 relaxation in a fixed cell, 3 runs (5 atoms, 169 k-points, cell with vacuum, 3 steps): 9 to 25 s each on 16 vCPUs, summing to 57 s.", "r²SCAN+rVV10 single point with band energies (5 atoms, 169 k-points, bands at 102 k-points, cell with vacuum): 14 s on 16 vCPUs (AMD EPYC).", "Together these used 33 vCPU-minutes."]}}